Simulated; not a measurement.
{"formula": "Gd2Si4CN6", "space_group": "P2_1/c", "property": "band gap", "method": {"name": "HSE06, without phonons or spin–orbit coupling", "program": "dft", "known_error": "In our tests on crystals other than halides to which it gave 4 to 6 eV, HSE06 missed 14 measured band gaps by 0.4 eV on average, nearly always too narrow, and 28 edges of absorption by as much, either way."}, "notes": ["HSE06's band edges were sought on its k-mesh, at points where the ground state's bands lie at or near their edges, and where its own levels pointed to a narrower gap. So a place that symmetry doesn't fix is usually taken from those bands, and is only rough.", "HSE06 with spin–orbit coupling isn't set up here for magnets.", "Coordinates of k are in the reciprocal axes of the conventional cell.", "The remaining notes are on the crystal's structure and ground state.", "r²SCAN can choose the wrong magnetic order, or give one to a crystal that really has none."], "caution": "The crystal's structure or ground state is in some doubt; see the notes after the results.", "values": {"band_gap_eV": 4.25, "gap_type": "indirect", "valence_top_at": "zone-boundary point k = (0.5, 0, 0)", "conduction_bottom_at": "zone-boundary point k = (0, 0, 0.5)", "least_direct_gap_eV": 4.29, "least_direct_gap_at": "near k = (0.03, 0, 0.08)", "band_gap_with_spin_orbit_eV": null}, "structure": {"cell": {"a": 5.953, "b": 9.961, "c": 11.951, "beta": 119.62}, "sites": [["Gd", "4e", 0.1612, 0.0882, 0.4212], ["Gd", "4e", 0.1665, 0.0615, 0.9032], ["Si", "4e", 0.1749, 0.2298, 0.6604], ["Si", "4e", 0.3038, 0.7096, 0.8243], ["Si", "4e", 0.3367, 0.7091, 0.5785], ["Si", "4e", 0.4908, 0.5196, 0.2471], ["C", "4e", 0.4767, 0.7076, 0.2441], ["N", "4e", 0.0019, 0.2064, 0.0043], ["N", "4e", 0.0134, 0.2355, 0.2449], ["N", "4e", 0.1971, 0.0565, 0.6395], ["N", "4e", 0.2742, 0.5387, 0.7862], ["N", "4e", 0.439, 0.542, 0.6036], ["N", "4e", 0.4649, 0.7257, 0.989]], "relaxed_in": "r²SCAN", "starting_structure": "a calculated one from the Materials Project"}, "ground_state": {"method": "r²SCAN", "program": "dft", "energy_above_hull_meV_per_atom": 0, "band_gap_eV": 3.27, "magnetic_order": "antiferromagnetic", "kind_of_order_is_decided_in_this_method": false}, "notes_on_the_results": {"notes": ["The remaining notes are on the crystal's structure and ground state.", "The magnetic order is undecided, since the lowest states are too close to rank with confidence."]}, "run_times": {"this_property": ["HSE06 single point with band energies (52 atoms, 8 k-points, bands at 5 k-points, spin-polarised): 2.7 min on 16 vCPUs (AMD EPYC)."]}}